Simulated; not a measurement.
{"molecule": "Si(OH)(OMe)2", "what": "The cross section and rate for the ionisation of hydroxodimethoxosilicon by electrons, with its polarisability, in the gas", "formula": "C2H7O3Si", "ligands": {"OH": "hydroxo", "OMe": "methoxo"}, "about": "Each species is calculated as one molecule in vacuum, in its lowest form found. Molecules are chosen to fill series, and some have never been made.", "series": ["The ions of Si(OMe)2X, in the gas", "The ions of Si(OH)X2, in the gas", "The ions of Si(OH)ₙ(OMe)2, in the gas", "The ions of Si(OH)₃₋ₙ(OMe)ₙ, in the gas", "The ions of Si(OH)(OMe)ₙ, in the gas"], "method": {"structure": "The lowest form found of the neutral, a doublet, from starts that the learned potential OrbMol-v2 proposed. It was relaxed in ωB97X-D3(BJ), in PySCF.", "cross_section": "The binary-encounter-Bethe (BEB) model of Kim and Rudd (Phys. Rev. A 50, 3954), a formula with no fitted constant, on the binding and kinetic energies of Hartree–Fock orbitals from PySCF 2.15.1. Those are in def2-TZVP. The level with the largest share (97%) of the orbital that ωB97X-D3(BJ)'s ion lacks is moved to ωB97M-V's vertical ionisation energy, as is any that lies above that, and the others keep Hartree–Fock's energies, which are often too deep. The rates depend strongly on those levels, so they're rougher than the peak. It's the total over all the ions that a collision gives, but leaves out excitation followed by autoionisation. Orbitals of like energies are listed together. Atoms beyond Ne have that basis uncontracted, and SBKJC core potentials, after Huo and Kim (Chem. Phys. Lett. 319, 576). Ionisation from those cores is left out.", "on_G₀W₀'s_levels": "The same sum, on ωB97X-D3(BJ)'s orbitals in that basis, with their binding energies from PySCF's G₀W₀ (density-fitted, by analytic continuation), and with no level moved. Each estimates a band of the photoelectron spectrum, without spin–orbit coupling, though beyond about 20 eV a real band often breaks up into satellites. Levels that DFT puts deeper than 40 eV only keep DFT's energies, and are marked so. A level's make-up is Löwdin's, in the free atoms' orbitals. Each spin has levels of its own, which only roughly stand for the ion's multiplets.", "dipole_and_polarisability": "ωB97M-V without its VV10 term, in PySCF, with all electrons in x2c-TZVPPall and diffuse functions. The polarisability is the electronic part alone, from the dipole in small static fields."}, "checks_against_measurements": ["On 13 measured peak cross sections of main-group molecules (etchants, CO2 and halides of Si, Ga, Ge and Sn), BEB on Hartree–Fock's levels is off by a mean of 1.54 Å² (20.6%), and it misses the limits that were set beforehand (20% in values, 50% in their differences, and 85% of those with the right sign). Its mean signed error is -9.8%, and its largest is 3.71 Å². Its differences between related molecules are 38% off, and 10 of the 11 that are clearly not zero have the right sign. On those 13, BEB on G₀W₀'s levels is off by 22.7%, and misses the limits too. On 7 more (alcohols, oxides of nitrogen and C2H2), which are too few to judge, the two are off by 12.5% and 20.6%, or 16.1% and 19.5% with a rough value for SiMe4.", "The rates, and the cross sections away from the peak, aren't checked.", "On 240 measured photoelectron bands up to 20 eV, of 50 small closed-shell molecules with no metal (matched in order), G₀W₀ is off by a mean of 0.24 eV (1.6%) and at most 1.0 eV, which passes the limit of 3% that was set beforehand. On 58 measured first bands of closed shells, many with heavy atoms, G₀W₀ is off by a mean of 0.15 eV (1.3%) and at most 0.5 eV, which passes the limit of 3% that was set beforehand. Radicals' aren't checked.", "On 16 measured polarisabilities (of hydrides, halides, three metallocenes and OsO4), ωB97M-V is off by a mean of 0.31 Å³ (3.6%), which passes the limit of 6% that was set beforehand, as do its trends. It had no case like this one, so this counts as unchecked."], "vertical_ionisation_energy_eV": {"ωB97M-V": 7.69, "PBE0-D3(BJ)": 7.85, "r²SCAN-D4": 7.78, "B2GP-PLYP-D3(BJ)": 7.76, "CCSD(T)": 7.79}, "Hartree–Fock_orbitals_[binding_eV,kinetic_eV,electrons]": [[9.1, 32.1, 1, "moved to the ionisation energy"], [12.3, 52.5, 2], [12.7, 49.3, 1], [13.0, 48.7, 4], [13.5, 47.8, 1], [14.3, 55.5, 2], [15.0, 56.2, 1], [15.7, 53.0, 1], [16.3, 41.6, 2], [16.8, 39.3, 4], [17.3, 37.1, 2], [17.8, 44.5, 2], [18.5, 45.0, 2], [20.3, 43.7, 2], [25.2, 41.2, 4], [36.3, 71.6, 4], [37.2, 66.3, 2], [306.9, 436.1, 4], [559.3, 794.4, 6]], "BEB_cross_section_Å²": {"8 eV": 0.0366, "10 eV": 0.289, "12 eV": 0.517, "15 eV": 1.29, "20 eV": 3.53, "30 eV": 7.6, "50 eV": 11.4, "70 eV": 12.5, "100 eV": 12.6, "200 eV": 10.5, "500 eV": 6.36, "1000 eV": 3.9}, "its_peak": {"eV": 85, "Å²": 12.7}, "BEB_rate_coefficient_for_Maxwellian_electrons_m³_per_s": {"kT = 2 eV": {"value": 3.5e-16, "with_the_methods'_highest_and_lowest_ionisation_energies": [3.2e-16, 3.5e-16]}, "kT = 3 eV": {"value": 2.2e-15, "with_the_methods'_highest_and_lowest_ionisation_energies": [2.1e-15, 2.2e-15]}, "kT = 5 eV": {"value": 1.4e-14, "with_the_methods'_highest_and_lowest_ionisation_energies": [1.4e-14, 1.4e-14]}, "kT = 10 eV": {"value": 7.6e-14, "with_the_methods'_highest_and_lowest_ionisation_energies": [7.5e-14, 7.6e-14]}}, "on_G₀W₀'s_levels": {"G₀W₀_levels_[binding_eV,kinetic_eV,electrons,make-up]": [[8.1, 35.3, 1, "31% O 2p, 30% Si 3p"], [11.1, 56.0, 2, "72% O 2p"], [11.6, 52.6, 2, "68% O 2p"], [12.0, 52.9, 3, "61% O 2p"], [12.2, 55.1, 1, "67% O 2p"], [12.9, 53.9, 2, "78% O 2p"], [13.7, 55.6, 1, "80% O 2p"], [14.1, 52.4, 1, "71% O 2p"], [15.3, 39.3, 2, "44% C 2p, 30% O 2p"], [15.6, 40.7, 1, "38% O 2p, 38% C 2p"], [15.7, 35.7, 4, "44% C 2p, 30% O 2p"], [16.0, 35.3, 1, "38% C 2p, 35% O 2p"], [16.5, 45.6, 2, "50% O 2p, 27% C 2p"], [17.2, 45.9, 2, "55% O 2p"], [18.8, 44.2, 2, "58% O 2p"], [22.7, 42.9, 4, "38% C 2s, 29% H 1s"], [31.1, 72.1, 4, "70% O 2s"], [31.8, 65.9, 2, "65% O 2s"], [280.9, 435.6, 4, "99% C 1s", "DFT's"], [522.9, 793.8, 6, "100% O 1s", "DFT's"]], "BEB_cross_section_Å²": {"10 eV": 0.198, "12 eV": 0.491, "15 eV": 1.69, "20 eV": 4.55, "30 eV": 9.09, "50 eV": 13.2, "70 eV": 14.3, "100 eV": 14.3, "200 eV": 11.7, "500 eV": 7.05, "1000 eV": 4.32}, "its_peak": {"eV": 82, "Å²": 14.4}, "BEB_rate_coefficient_for_Maxwellian_electrons_m³_per_s": {"kT = 2 eV": 3.4e-16, "kT = 3 eV": 2.6e-15, "kT = 5 eV": 1.7e-14, "kT = 10 eV": 9.1e-14}, "agreement": "Its first level, at 8.11 eV, is 5% above ωB97M-V's vertical ionisation energy. Its peak is 14% above that on Hartree–Fock's levels, and its rate at kT = 3 eV is 15% above theirs."}, "in_ωB97M-V": {"dipole_moment_D": 0.87, "mean_polarisability_Å³": 10.2}, "atoms_in_ωB97X-D3(BJ)_Å": "Si 0.000 0.000 0.000; O -1.288 -0.125 -1.022; H -1.160 -0.631 -1.831; C 1.171 -1.678 1.770; O 0.324 -1.470 0.648; H 0.805 -1.125 2.649; H 2.206 -1.361 1.555; H 1.175 -2.754 1.999; C -0.989 2.297 1.041; O -0.434 1.002 1.223; H -1.248 2.700 2.031; H -0.266 2.978 0.561; H -1.901 2.254 0.423", "run_times": ["ωB97X-D3(BJ) relaxations of a neutral species, with its vibrations, and its single points in four functionals and with spin–orbit coupling, and its ions at that structure, its Hartree–Fock orbitals and its dipole in small fields, in PySCF (13 atoms): 678 s on 4 vCPUs (AMD EPYC).", "ωB97X-D3(BJ) single points of a neutral and its cation, with the neutral's Hartree–Fock orbitals and G0W0 levels, in PySCF (13 atoms): 140 s on 4 vCPUs (AMD EPYC)."]}